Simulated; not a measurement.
{"material": "amorphous Zr₅₉Ni₄₁", "family": "amorphous metals", "design": {"base": "Zr", "second": "Ni", "second_percent": 41, "third": null, "third_percent": 0, "fourth": null, "fourth_percent": 0}, "nominal_atomic_percent": {"Ni": 41.0, "Zr": 59.0}, "method": "The learned potential PET-MAD-S 1.6 cooled 6 melts of about 100 atoms (starting temperature 1800 to 2100 K) at 14 to 16 K/ps, with its pressure corrected to DFT's, to 45% of their starting temperature, and then to 300 K in a few ps. r²SCAN then relaxed each glass's atoms and volume at 0 K. So fast a quench leaves more disorder than a real glass has, and the composition may really crystallise or unmix. VASP then calculated the cells in r²SCAN at one k-point, without spin. A cell counts as relaxed if no force is over 0.15 eV/Å. For the moduli, our DFT code relaxed the atoms of each cell further, to a tolerance of 0.01 eV/Å, in r²SCAN at one k-point, at VASP's volume and with spin treated as in VASP. In the cells that gave moduli, atoms moved by up to 0.74 Å, so some of the moduli are of a slightly different structure from the other values'. Our DFT code then relaxed the atoms again under each of six strains, at ±1%. A cell gives no moduli if an atom then moves by over 0.15 Å. The cells that stay elastic may be stiffer than the others. A standard error from two or three cells can be far too small. One k-point is coarse for a metal, so a finer mesh could move the moduli either way. The moduli are Voigt's averages, an upper bound. Neighbours are counted within the mean of their solid-angle shells, and their means are over the atoms. The mean bond length averages each kind of bond's median. In the list of neighbours alone, the pairs of Zr with any metal are instead counted up to the first minimum in each pair's radial distribution function, pooled over our metallic glasses: 3.74 Å for Ni–Zr and 4.18 Å for Zr–Zr. Those minima are broad, and cutoffs that were 0.1 Å shorter would lower the count around Zr by 2%. The longest of those pairs needn't touch. The solid-angle shells leave out a large atom's furthest neighbours, so the mean coordination number is under this list's average of 13.3, and the mean bond length is shorter than it would be over this list's pairs. Counts up to those minima weren't in the check against measurements. The formation energy is from the elements' crystals and molecules, whose runs had their own cutoff and k-meshes, with no correction.", "check_against_measurements": {"summary": "Against measurements on amorphous metals, this method's mean error, and its root-mean-square error in a change, were: density 3% high and 9% (31 cases); Young's modulus 9% low and 17% (58 cases, and 2 with no value). Over amorphous materials of all sorts, they were 1% high and 2% for 50 bond lengths, and 1% high and 13% for 53 coordination numbers. No formation energy or thermal conductivity was compared. Magnetisations were compared almost only for alloys rich in Fe, Co and Ni. The spins start parallel, so a dilute alloy can keep a moment here and really be no ferromagnet, as Co₄₅Y₅₅ did, with 0.12 T. Moduli for which DFT relaxed the atoms under strain, as here, weren't compared with measurements. In those that were, a learned potential proposed how the atoms shift, which relaxes them less fully, and so gives stiffer values. So this record's method is probably further below measured moduli, on average, than that comparison shows.", "properties": {"density": {"bar": "missed, with an error in a change of 9%, against a bar of 5.5% and 80% for predicting no change", "least_change_taken_as_resolved": "10%"}, "Young's modulus": {"bar": "unchecked", "least_change_taken_as_resolved": "22%"}}}, "density_g_per_cm3": {"mean": 7.289, "standard_error": 0.012, "cells": 6}, "youngs_modulus_gpa": {"mean": 67.136, "standard_error": 4.703, "cells": 3}, "mean_coordination": {"mean": 12.213, "standard_error": 0.03, "cells": 6}, "mean_bond_length_angstrom": {"mean": 2.937, "standard_error": 0.006, "cells": 6}, "formation_energy_ev_per_atom": {"mean": -0.248, "standard_error": 0.005, "cells": 6}, "reuss_lower_bound_on_youngs_modulus_gpa": 60.708, "neighbours": {"Ni": {"Ni": {"number": 2.602, "median_distance_angstrom": 2.634}, "Zr": {"number": 7.886, "median_distance_angstrom": 2.75}}, "Zr": {"Ni": {"number": 5.48, "median_distance_angstrom": 2.75}, "Zr": {"number": 9.746, "median_distance_angstrom": 3.299}}}, "notes_on_the_results": {"remarks": ["Cell 1 gave no elastic constants. An atom moved by over 0.15 Å under a strain of 1%, which doesn't count as elastic.", "Cell 2 gave no elastic constants. An atom moved by over 0.15 Å under a strain of 1%, which doesn't count as elastic.", "Cell 6 gave no elastic constants. An atom moved by over 0.15 Å under a strain of 1%, which doesn't count as elastic."]}, "run_times": ["tight r²SCAN relaxation in our DFT code, 6 runs (100 atoms): 67 to 144 s each on 16 vCPUs (AMD EPYC, Intel Xeon).", "r²SCAN relaxations in our DFT code at a strain of each sign, 25 runs (100 atoms): 78 to 486 s each on 16 vCPUs (AMD EPYC, Intel Xeon)."]}